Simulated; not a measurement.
{"material": "amorphous Si₀.₇Al₀.₃O₁.₁₃N₀.₄₈ on GaN", "family": "amorphous insulators on GaN and silicon carbide", "design": {"channel": "GaN", "host": "Si", "guest": "Al", "share": 0.3, "nitrogen": 0.3}, "what": "one periodic stack of amorphous Si₀.₇Al₀.₃O₁.₁₃N₀.₄₈ and GaN(0001), with two interfaces", "formula": "Al15Ga120H18N147O61Si35", "method": "Quenched from the melt with the learned potential PET-MAD, and partly relaxed in r²SCAN with the channel's inner planes held. The barriers use this stack's line-up, HSE06 edges for the channel, and dielectric-dependent PBE0 edges for the vibrating glass. The channel is two mirrored halves, whose backs are capped with hydrogen and face each other across a gap.", "check_against_measurements": {"summary": "Barriers for holes were compared with 18 photoemission values from three groups, mostly of simple oxides on GaN. A change of insulator within one group's values was 0.63 eV off, against 1.03 eV for predicting no change, but among the metal oxides alone it was hardly better than predicting no change. Barriers for electrons failed the same check (1.6 eV off, no better than no change), and oxynitrides, the interface's own dipole and the other properties are unchecked.", "properties": {"barrier for holes": {"bar": "missed, with an error in a change of 0.63 eV, where 0.5 was allowed and predicting no change gives 1.03", "least_change_taken_as_resolved": "0.65 eV"}}, "failed": {"barrier for electrons": "an error in a change of 1.63 eV, against a bar of 0.50 and 1.60 for predicting no change"}}, "known_limit": "Against 12 measured cases on GaN and SiC, ten of this method's conduction edges were within about 0.8 eV, as often high as low. MgO's was about 3 eV too low, and that of an oxide of Al and Ti 1.5 eV too high. So a change in the barrier for electrons between insulators was no better than predicting none.", "caveats": ["By our own rule, a cell is partly crystallised if its cations' strongest Bragg peak is over half a perfect crystal's. Glassy ones have 0.15 to 0.4 of it, and some lie between.", "The hybrid's gaps of these glasses can miss those of real films by about 2 eV either way. Silica's is 9.9 eV against a measured 8.9 (Afanas'ev and Stesmans, 2000), and MgO's barriers on GaN are 2.3 eV for holes and 0.1 for electrons, against a measured 1.2 and 2.8 (Supardan and colleagues, 2019)."], "against_photoemission": "This very pair wasn't compared. In the check's SiO₂ on GaN, the barrier for holes is within 0.1 eV of the median of 2 series of measurements (whose values span 1.2 eV). Nitrogen moves the valence edge, and this design may miss by another amount.", "quench_ps": 13.8, "partly_crystallised": false, "strongest_bragg_peak_of_the_cations": 0.206, "barriers_ev": {"electrons": 3.147, "holes": 0.299}, "r2scan_gap_at_one_k_point_ev": 0.752, "largest_force_left_ev_angstrom": 0.07, "structure_from_learned_potential": {"lattice_angstrom": [[9.567, 5.524, 0.0], [-9.567, 5.524, 0.0], [0.0, 0.0, 47.193]], "sites_fractional": [["Ga", 0.0005, 0.4958, 0.5918], ["Ga", 0.1655, 0.8435, 0.5954], ["Ga", 0.9958, 0.0018, 0.5872], ["Ga", 0.1726, 0.3384, 0.5921], ["Ga", 0.3222, 0.6646, 0.5965], ["Ga", 0.3319, 0.1704, 0.5975], ["Ga", 0.5114, 0.5081, 0.5962], ["Ga", 0.6596, 0.8349, 0.5886], ["Ga", 0.4989, 0.0144, 0.5971], ["Ga", 0.6755, 0.3425, 0.5947], ["Ga", 0.8357, 0.6731, 0.5909], ["Ga", 0.8474, 0.1752, 0.5966], ["N", 0.1621, 0.6724, 0.5814], ["N", 0.3331, 0.0074, 0.5815], ["N", 0.1676, 0.1672, 0.5806], ["N", 0.3427, 0.5082, 0.5817], ["N", 0.4885, 0.8385, 0.5827], ["N", 0.5027, 0.3355, 0.5827], ["N", 0.6671, 0.6692, 0.5792], ["N", 0.8297, 0.0021, 0.5784], ["N", 0.6756, 0.1728, 0.5835], ["N", 0.8371, 0.5064, 0.5796], ["N", 0.9998, 0.838, 0.5784], ["N", 0.0068, 0.3329, 0.5782], ["Ga", 0.1663, 0.6677, 0.5398], ["Ga", 0.3333, 0.0012, 0.5402], ["Ga", 0.1689, 0.168, 0.5387], ["Ga", 0.3356, 0.5022, 0.5399], ["Ga", 0.4956, 0.8341, 0.54], ["Ga", 0.5002, 0.3334, 0.5404], ["Ga", 0.666, 0.6655, 0.5383], ["Ga", 0.8326, 0.0012, 0.5377], ["Ga", 0.6682, 0.1671, 0.5407], ["Ga", 0.8336, 0.5001, 0.5386], ["Ga", 0.0006, 0.8329, 0.5377], ["Ga", 0.0002, 0.3324, 0.5382], ["N", 0.0, 0.5, 0.5259], ["N", 0.1667, 0.8333, 0.5259], ["N", 0.0, 0.0, 0.5259], ["N", 0.1667, 0.3333, 0.5259], ["N", 0.3333, 0.6667, 0.5259], ["N", 0.3333, 0.1667, 0.5259], ["N", 0.5, 0.5, 0.5259], ["N", 0.6667, 0.8333, 0.5259], ["N", 0.5, 0.0, 0.5259], ["N", 0.6667, 0.3333, 0.5259], ["N", 0.8333, 0.6667, 0.5259], ["N", 0.8333, 0.1667, 0.5259], ["Ga", 0.0, 0.5, 0.4845], ["Ga", 0.1667, 0.8333, 0.4845], ["Ga", 0.0, 0.0, 0.4845], ["Ga", 0.1667, 0.3333, 0.4845], ["Ga", 0.3333, 0.6667, 0.4845], ["Ga", 0.3333, 0.1667, 0.4845], ["Ga", 0.5, 0.5, 0.4845], ["Ga", 0.6667, 0.8333, 0.4845], ["Ga", 0.5, 0.0, 0.4845], ["Ga", 0.6667, 0.3333, 0.4845], ["Ga", 0.8333, 0.6667, 0.4845], ["Ga", 0.8333, 0.1667, 0.4845], ["N", 0.1667, 0.6667, 0.4709], ["N", 0.3333, 1.0, 0.4709], ["N", 0.1667, 0.1667, 0.4709], ["N", 0.3333, 0.5, 0.4709], ["N", 0.5, 0.8333, 0.4709], ["N", 0.5, 0.3333, 0.4709], ["N", 0.6667, 0.6667, 0.4709], ["N", 0.8333, 1.0, 0.4709], ["N", 0.6667, 0.1667, 0.4709], ["N", 0.8333, 0.5, 0.4709], ["N", 0.0, 0.8333, 0.4709], ["N", 1.0, 0.3333, 0.4709], ["Ga", 0.1667, 0.6667, 0.4294], ["Ga", 0.3333, 1.0, 0.4294], ["Ga", 0.1667, 0.1667, 0.4294], ["Ga", 0.3333, 0.5, 0.4294], ["Ga", 0.5, 0.8333, 0.4294], ["Ga", 0.5, 0.3333, 0.4294], ["Ga", 0.6667, 0.6667, 0.4294], ["Ga", 0.8333, 1.0, 0.4294], ["Ga", 0.6667, 0.1667, 0.4294], ["Ga", 0.8333, 0.5, 0.4294], ["Ga", 0.0, 0.8333, 0.4294], ["Ga", 1.0, 0.3333, 0.4294], ["N", 0.0, 0.5, 0.4159], ["N", 0.1667, 0.8333, 0.4159], ["N", 0.0, 0.0, 0.4159], ["N", 0.1667, 0.3333, 0.4159], ["N", 0.3333, 0.6667, 0.4159], ["N", 0.3333, 0.1667, 0.4159], ["N", 0.5, 0.5, 0.4159], ["N", 0.6667, 0.8333, 0.4159], ["N", 0.5, 0.0, 0.4159], ["N", 0.6667, 0.3333, 0.4159], ["N", 0.8333, 0.6667, 0.4159], ["N", 0.8333, 0.1667, 0.4159], ["Ga", 0.0, 0.5, 0.3744], ["Ga", 0.1667, 0.8333, 0.3744], ["Ga", 0.0, 0.0, 0.3744], ["Ga", 0.1667, 0.3333, 0.3744], ["Ga", 0.3333, 0.6667, 0.3744], ["Ga", 0.3333, 0.1667, 0.3744], ["Ga", 0.5, 0.5, 0.3744], ["Ga", 0.6667, 0.8333, 0.3744], ["Ga", 0.5, 0.0, 0.3744], ["Ga", 0.6667, 0.3333, 0.3744], ["Ga", 0.8333, 0.6667, 0.3744], ["Ga", 0.8333, 0.1667, 0.3744], ["N", 0.1667, 0.6667, 0.3608], ["N", 0.3333, 1.0, 0.3608], ["N", 0.1667, 0.1667, 0.3608], ["N", 0.3333, 0.5, 0.3608], ["N", 0.5, 0.8333, 0.3608], ["N", 0.5, 0.3333, 0.3608], ["N", 0.6667, 0.6667, 0.3608], ["N", 0.8333, 1.0, 0.3608], ["N", 0.6667, 0.1667, 0.3608], ["N", 0.8333, 0.5, 0.3608], ["N", 0.0, 0.8333, 0.3608], ["N", 1.0, 0.3333, 0.3608], ["H", 0.3333, 1.0, 0.3392], ["H", 0.1667, 0.1667, 0.3392], ["H", 0.3333, 0.5, 0.3392], ["H", 0.5, 0.8333, 0.3392], ["H", 0.6667, 0.6667, 0.3392], ["H", 0.6667, 0.1667, 0.3392], ["H", 0.8333, 0.5, 0.3392], ["H", 0.0, 0.8333, 0.3392], ["H", 1.0, 0.3333, 0.3392], ["Ga", 0.0045, 0.5032, 0.0009], ["Ga", 0.1702, 0.8373, 0.9996], ["Ga", 0.0022, 0.0035, 0.9978], ["Ga", 0.1703, 0.3345, 0.9948], ["Ga", 0.3339, 0.6686, 0.001], ["Ga", 0.3386, 0.165, 0.9992], ["Ga", 0.5036, 0.4968, 0.001], ["Ga", 0.663, 0.8221, 0.0026], ["Ga", 0.4991, 0.9976, 0.0002], ["Ga", 0.6783, 0.3343, 0.001], ["Ga", 0.8396, 0.6679, 0.0012], ["Ga", 0.8306, 0.1577, 0.0034], ["N", 0.1692, 0.6719, 0.0149], ["N", 0.3374, 0.0024, 0.0146], ["N", 0.1728, 0.1694, 0.0109], ["N", 0.3368, 0.4987, 0.0129], ["N", 0.5032, 0.834, 0.0142], ["N", 0.5053, 0.33, 0.0127], ["N", 0.6687, 0.6605, 0.0153], ["N", 0.8307, 0.9915, 0.0137], ["N", 0.6677, 0.1634, 0.0139], ["N", 0.8373, 0.5016, 0.0146], ["N", 0.0032, 0.8387, 0.0128], ["N", 0.0001, 0.3268, 0.0127], ["Ga", 0.1671, 0.668, 0.0554], ["Ga", 0.3336, 0.0003, 0.0553], ["Ga", 0.1678, 0.168, 0.0536], ["Ga", 0.3332, 0.4992, 0.0544], ["Ga", 0.4999, 0.8333, 0.0554], ["Ga", 0.5002, 0.3325, 0.0548], ["Ga", 0.6668, 0.6653, 0.056], ["Ga", 0.8336, 0.9984, 0.0555], ["Ga", 0.6662, 0.166, 0.0556], ["Ga", 0.8342, 0.5006, 0.0556], ["Ga", 0.0011, 0.8347, 0.0545], ["Ga", 0.0014, 0.3331, 0.0546], ["N", 0.0, 0.5, 0.0686], ["N", 0.1667, 0.8333, 0.0686], ["N", 0.0, 0.0, 0.0686], ["N", 0.1667, 0.3333, 0.0686], ["N", 0.3333, 0.6667, 0.0686], ["N", 0.3333, 0.1667, 0.0686], ["N", 0.5, 0.5, 0.0686], ["N", 0.6667, 0.8333, 0.0686], ["N", 0.5, 0.0, 0.0686], ["N", 0.6667, 0.3333, 0.0686], ["N", 0.8333, 0.6667, 0.0686], ["N", 0.8333, 0.1667, 0.0686], ["Ga", 0.0, 0.5, 0.1101], ["Ga", 0.1667, 0.8333, 0.1101], ["Ga", 0.0, 0.0, 0.1101], ["Ga", 0.1667, 0.3333, 0.1101], ["Ga", 0.3333, 0.6667, 0.1101], ["Ga", 0.3333, 0.1667, 0.1101], ["Ga", 0.5, 0.5, 0.1101], ["Ga", 0.6667, 0.8333, 0.1101], ["Ga", 0.5, 0.0, 0.1101], ["Ga", 0.6667, 0.3333, 0.1101], ["Ga", 0.8333, 0.6667, 0.1101], ["Ga", 0.8333, 0.1667, 0.1101], ["N", 0.1667, 0.6667, 0.1236], ["N", 0.3333, 1.0, 0.1236], ["N", 0.1667, 0.1667, 0.1236], ["N", 0.3333, 0.5, 0.1236], ["N", 0.5, 0.8333, 0.1236], ["N", 0.5, 0.3333, 0.1236], ["N", 0.6667, 0.6667, 0.1236], ["N", 0.8333, 1.0, 0.1236], ["N", 0.6667, 0.1667, 0.1236], ["N", 0.8333, 0.5, 0.1236], ["N", 0.0, 0.8333, 0.1236], ["N", 1.0, 0.3333, 0.1236], ["Ga", 0.1667, 0.6667, 0.1651], ["Ga", 0.3333, 1.0, 0.1651], ["Ga", 0.1667, 0.1667, 0.1651], ["Ga", 0.3333, 0.5, 0.1651], ["Ga", 0.5, 0.8333, 0.1651], ["Ga", 0.5, 0.3333, 0.1651], ["Ga", 0.6667, 0.6667, 0.1651], ["Ga", 0.8333, 1.0, 0.1651], ["Ga", 0.6667, 0.1667, 0.1651], ["Ga", 0.8333, 0.5, 0.1651], ["Ga", 0.0, 0.8333, 0.1651], ["Ga", 1.0, 0.3333, 0.1651], ["N", 0.0, 0.5, 0.1787], ["N", 0.1667, 0.8333, 0.1787], ["N", 0.0, 0.0, 0.1787], ["N", 0.1667, 0.3333, 0.1787], ["N", 0.3333, 0.6667, 0.1787], ["N", 0.3333, 0.1667, 0.1787], ["N", 0.5, 0.5, 0.1787], ["N", 0.6667, 0.8333, 0.1787], ["N", 0.5, 0.0, 0.1787], ["N", 0.6667, 0.3333, 0.1787], ["N", 0.8333, 0.6667, 0.1787], ["N", 0.8333, 0.1667, 0.1787], ["Ga", 0.0, 0.5, 0.2201], ["Ga", 0.1667, 0.8333, 0.2201], ["Ga", 0.0, 0.0, 0.2201], ["Ga", 0.1667, 0.3333, 0.2201], ["Ga", 0.3333, 0.6667, 0.2201], ["Ga", 0.3333, 0.1667, 0.2201], ["Ga", 0.5, 0.5, 0.2201], ["Ga", 0.6667, 0.8333, 0.2201], ["Ga", 0.5, 0.0, 0.2201], ["Ga", 0.6667, 0.3333, 0.2201], ["Ga", 0.8333, 0.6667, 0.2201], ["Ga", 0.8333, 0.1667, 0.2201], ["N", 0.1667, 0.6667, 0.2337], ["N", 0.3333, 1.0, 0.2337], ["N", 0.1667, 0.1667, 0.2337], ["N", 0.3333, 0.5, 0.2337], ["N", 0.5, 0.8333, 0.2337], ["N", 0.5, 0.3333, 0.2337], ["N", 0.6667, 0.6667, 0.2337], ["N", 0.8333, 1.0, 0.2337], ["N", 0.6667, 0.1667, 0.2337], ["N", 0.8333, 0.5, 0.2337], ["N", 0.0, 0.8333, 0.2337], ["N", 1.0, 0.3333, 0.2337], ["H", 0.3333, 1.0, 0.2553], ["H", 0.1667, 0.1667, 0.2553], ["H", 0.3333, 0.5, 0.2553], ["H", 0.5, 0.8333, 0.2553], ["H", 0.6667, 0.6667, 0.2553], ["H", 0.6667, 0.1667, 0.2553], ["H", 0.8333, 0.5, 0.2553], ["H", 0.0, 0.8333, 0.2553], ["H", 1.0, 0.3333, 0.2553], ["Si", 0.9636, 0.6598, 0.861], ["Si", 0.7492, 0.9658, 0.6486], ["O", 0.1254, 0.2445, 0.9006], ["Si", 0.5972, 0.0172, 0.9368], ["Si", 0.8808, 0.7027, 0.7024], ["O", 0.251, 0.4798, 0.8615], ["O", 0.4617, 0.6954, 0.8387], ["O", 0.5897, 0.3831, 0.9106], ["O", 0.691, 0.8164, 0.7619], ["Si", 0.6657, 0.0338, 0.8306], ["N", 0.474, 0.9916, 0.9606], ["O", 0.2738, 0.8475, 0.7164], ["O", 0.9403, 0.2574, 0.9344], ["N", 0.7493, 0.8171, 0.8667], ["O", 0.7124, 0.1852, 0.7649], ["Si", 0.3714, 0.0132, 0.7142], ["Si", 0.0723, 0.129, 0.754], ["O", 0.7904, 0.3205, 0.6778], ["Si", 0.3366, 0.0046, 0.9477], ["Si", 0.1536, 0.6915, 0.726], ["Si", 0.4339, 0.1487, 0.6561], ["O", 0.8083, 0.7816, 0.7197], ["O", 0.556, 0.4867, 0.9606], ["O", 0.4074, 0.5409, 0.775], ["O", 0.6846, 0.6799, 0.9166], ["O", 0.3893, 0.1766, 0.9564], ["O", 0.6548, 0.8267, 0.6272], ["N", 0.8511, 0.8751, 0.811], ["O", 0.5796, 0.1183, 0.8244], ["Si", 0.7767, 0.9275, 0.7867], ["Al", 0.9324, 0.963, 0.6948], ["O", 0.6811, 0.5892, 0.8018], ["N", 0.5454, 0.0719, 0.706], ["Si", 0.6453, 0.255, 0.6979], ["Si", 0.7925, 0.338, 0.7501], ["O", 0.3083, 0.7449, 0.8767], ["N", 0.8818, 0.1158, 0.633], ["Si", 0.0333, 0.2179, 0.6521], ["Si", 0.7219, 0.4138, 0.89], ["O", 0.8534, 0.4756, 0.7699], ["Si", 0.0365, 0.0801, 0.8918], ["O", 0.0656, 0.1021, 0.6682], ["O", 0.3261, 0.9687, 0.9135], ["O", 0.9375, 0.7006, 0.8292], ["Al", 0.5526, 0.3316, 0.9449], ["O", 0.8432, 0.7065, 0.6305], ["O", 0.9231, 0.7364, 0.7755], ["N", 0.7581, 0.0011, 0.7178], ["Si", 0.6076, 0.9566, 0.6985], ["N", 0.183, 0.3373, 0.6322], ["O", 0.7451, 0.5981, 0.6806], ["Si", 0.421, 0.8043, 0.8522], ["N", 0.1554, 0.5046, 0.9144], ["O", 0.1664, 0.2995, 0.7508], ["O", 0.8235, 0.073, 0.8403], ["O", 0.8266, 0.6855, 0.9628], ["Si", 0.328, 0.1461, 0.7724], ["O", 0.728, 0.4101, 0.6335], ["O", 0.9418, 0.3907, 0.6254], ["Al", 0.161, 0.009, 0.66], ["O", 0.3647, 0.0431, 0.8618], ["O", 0.0271, 0.5587, 0.8617], ["N", 0.7939, 0.5836, 0.8757], ["Al", 0.8713, 0.3877, 0.942], ["Si", 0.963, 0.6335, 0.7597], ["Si", 0.9896, 0.7482, 0.6499], ["N", 0.5694, 0.8746, 0.9187], ["O", 0.3898, 0.4663, 0.7222], ["O", 0.9812, 0.0624, 0.9621], ["Al", 0.6952, 0.9156, 0.8905], ["O", 0.6351, 0.9936, 0.6645], ["Al", 0.0586, 0.4031, 0.7103], ["N", 0.0549, 0.3571, 0.673], ["O", 0.6206, 0.1343, 0.9138], ["N", 0.0043, 0.8352, 0.681], ["O", 0.129, 0.6787, 0.7607], ["O", 0.6584, 0.2855, 0.8677], ["O", 0.3498, 0.075, 0.8009], ["N", 0.1999, 0.5822, 0.7113], ["Al", 0.5004, 0.4794, 0.7965], ["N", 0.1921, 0.3881, 0.9569], ["O", 0.1536, 0.0371, 0.8999], ["Si", 0.1155, 0.3424, 0.9243], ["Si", 0.6801, 0.6474, 0.9496], ["Si", 0.6873, 0.8268, 0.7277], ["Al", 0.1737, 0.5658, 0.878], ["Si", 0.1972, 0.4788, 0.653], ["O", 0.3383, 0.5054, 0.671], ["N", 0.5418, 0.5198, 0.6376], ["O", 0.9083, 0.0755, 0.7691], ["N", 0.5798, 0.958, 0.8626], ["O", 0.8466, 0.4215, 0.9085], ["N", 0.3225, 0.1905, 0.6388], ["Si", 0.6907, 0.657, 0.8816], ["Si", 0.8616, 0.9432, 0.8443], ["O", 0.4206, 0.4342, 0.8288], ["N", 0.8746, 0.0196, 0.9079], ["N", 0.9147, 0.3147, 0.7325], ["N", 0.0177, 0.5164, 0.9623], ["O", 0.0358, 0.0595, 0.7234], ["Si", 0.4076, 0.0263, 0.8265], ["Si", 0.8846, 0.0877, 0.9405], ["O", 0.094, 0.8126, 0.8739], ["O", 0.241, 0.6128, 0.6332], ["N", 0.5383, 0.2868, 0.6769], ["O", 0.6626, 0.9632, 0.7998], ["Al", 0.5598, 0.114, 0.8788], ["Al", 0.8173, 0.1367, 0.745], ["Si", 0.3443, 0.4081, 0.7542], ["O", 0.6129, 0.7403, 0.9641], ["O", 0.3545, 0.0862, 0.7418], ["Al", 0.4775, 0.7427, 0.9434], ["O", 0.1904, 0.9107, 0.9634], ["N", 0.5338, 0.7776, 0.7088], ["O", 0.3646, 0.8642, 0.8259], ["Al", 0.3745, 0.5991, 0.7062], ["O", 0.7026, 0.3333, 0.9611], ["O", 0.492, 0.0806, 0.6337], ["Al", 0.359, 0.3771, 0.6487], ["Si", 0.8674, 0.4234, 0.651], ["Si", 0.4071, 0.534, 0.8512], ["O", 0.7405, 0.0603, 0.9577], ["Si", 0.1736, 0.5419, 0.9498], ["Al", 0.6995, 0.7118, 0.6499], ["O", 0.6878, 0.3481, 0.7263], ["O", 0.1567, 0.0779, 0.7732], ["O", 0.0152, 0.038, 0.8582], ["O", 0.3147, 0.0419, 0.6817], ["N", 0.3203, 0.6807, 0.9617], ["Al", 0.6355, 0.452, 0.6589], ["Si", 0.2238, 0.9523, 0.8865], ["N", 0.4163, 0.3199, 0.7709], ["N", 0.7924, 0.8754, 0.6696], ["Si", 0.8383, 0.7125, 0.8055], ["N", 0.971, 0.6488, 0.7227], ["O", 0.5243, 0.5612, 0.8758], ["O", 0.9689, 0.5919, 0.6572], ["N", 0.1299, 0.873, 0.6328]]}, "structure_after_r2scan": {"lattice_angstrom": [[9.567, 5.524, 0.0], [-9.567, 5.524, 0.0], [0.0, 0.0, 47.193]], "sites_fractional": [["Ga", 0.9991, 0.4921, 0.5929], ["Ga", 0.1642, 0.8408, 0.5959], ["Ga", 0.9938, 0.0004, 0.5887], ["Ga", 0.1713, 0.3355, 0.593], ["Ga", 0.3193, 0.6606, 0.5975], ["Ga", 0.3301, 0.1672, 0.5981], ["Ga", 0.5105, 0.5054, 0.5967], ["Ga", 0.6582, 0.8325, 0.5892], ["Ga", 0.4971, 0.0117, 0.5976], ["Ga", 0.6738, 0.34, 0.5951], ["Ga", 0.8353, 0.6714, 0.5914], ["Ga", 0.8466, 0.1729, 0.5975], ["N", 0.1603, 0.6689, 0.5818], ["N", 0.3317, 0.0049, 0.5816], ["N", 0.1664, 0.1652, 0.5808], ["N", 0.3413, 0.5059, 0.5821], ["N", 0.4865, 0.8356, 0.583], ["N", 0.5015, 0.333, 0.5827], ["N", 0.6665, 0.667, 0.5794], ["N", 0.8278, 0.9999, 0.5787], ["N", 0.6742, 0.1707, 0.5837], ["N", 0.8367, 0.5041, 0.5801], ["N", 0.9987, 0.8369, 0.5788], ["N", 0.006, 0.3307, 0.5786], ["Ga", 0.166, 0.6673, 0.5402], ["Ga", 0.3331, 0.0011, 0.5404], ["Ga", 0.1684, 0.1675, 0.5392], ["Ga", 0.3354, 0.5019, 0.5403], ["Ga", 0.4951, 0.8337, 0.5404], ["Ga", 0.4999, 0.333, 0.5407], ["Ga", 0.6659, 0.6653, 0.5386], ["Ga", 0.8326, 0.0011, 0.5381], ["Ga", 0.6681, 0.1668, 0.541], ["Ga", 0.8338, 0.5, 0.539], ["Ga", 0.0005, 0.8332, 0.5382], ["Ga", 0.0003, 0.3321, 0.5386], ["N", 0.0, 0.5, 0.5259], ["N", 0.1667, 0.8333, 0.5259], ["N", 0.0, 0.0, 0.5259], ["N", 0.1667, 0.3333, 0.5259], ["N", 0.3333, 0.6667, 0.5259], ["N", 0.3333, 0.1667, 0.5259], ["N", 0.5, 0.5, 0.5259], ["N", 0.6667, 0.8333, 0.5259], ["N", 0.5, 0.0, 0.5259], ["N", 0.6667, 0.3333, 0.5259], ["N", 0.8333, 0.6667, 0.5259], ["N", 0.8333, 0.1667, 0.5259], ["Ga", 0.0, 0.5, 0.4845], ["Ga", 0.1667, 0.8333, 0.4845], ["Ga", 0.0, 0.0, 0.4845], ["Ga", 0.1667, 0.3333, 0.4845], ["Ga", 0.3333, 0.6667, 0.4845], ["Ga", 0.3333, 0.1667, 0.4845], ["Ga", 0.5, 0.5, 0.4845], ["Ga", 0.6667, 0.8333, 0.4845], ["Ga", 0.5, 0.0, 0.4845], ["Ga", 0.6667, 0.3333, 0.4845], ["Ga", 0.8333, 0.6667, 0.4845], ["Ga", 0.8333, 0.1667, 0.4845], ["N", 0.1667, 0.6667, 0.4709], ["N", 0.3333, 1.0, 0.4709], ["N", 0.1667, 0.1667, 0.4709], ["N", 0.3333, 0.5, 0.4709], ["N", 0.5, 0.8333, 0.4709], ["N", 0.5, 0.3333, 0.4709], ["N", 0.6667, 0.6667, 0.4709], ["N", 0.8333, 1.0, 0.4709], ["N", 0.6667, 0.1667, 0.4709], ["N", 0.8333, 0.5, 0.4709], ["N", 0.0, 0.8333, 0.4709], ["N", 1.0, 0.3333, 0.4709], ["Ga", 0.1667, 0.6667, 0.4294], ["Ga", 0.3333, 1.0, 0.4294], ["Ga", 0.1667, 0.1667, 0.4294], ["Ga", 0.3333, 0.5, 0.4294], ["Ga", 0.5, 0.8333, 0.4294], ["Ga", 0.5, 0.3333, 0.4294], ["Ga", 0.6667, 0.6667, 0.4294], ["Ga", 0.8333, 1.0, 0.4294], ["Ga", 0.6667, 0.1667, 0.4294], ["Ga", 0.8333, 0.5, 0.4294], ["Ga", 0.0, 0.8333, 0.4294], ["Ga", 1.0, 0.3333, 0.4294], ["N", 0.0, 0.5, 0.4159], ["N", 0.1667, 0.8333, 0.4159], ["N", 0.0, 0.0, 0.4159], ["N", 0.1667, 0.3333, 0.4159], ["N", 0.3333, 0.6667, 0.4159], ["N", 0.3333, 0.1667, 0.4159], ["N", 0.5, 0.5, 0.4159], ["N", 0.6667, 0.8333, 0.4159], ["N", 0.5, 0.0, 0.4159], ["N", 0.6667, 0.3333, 0.4159], ["N", 0.8333, 0.6667, 0.4159], ["N", 0.8333, 0.1667, 0.4159], ["Ga", 0.0, 0.5, 0.3744], ["Ga", 0.1667, 0.8333, 0.3744], ["Ga", 0.0, 0.0, 0.3744], ["Ga", 0.1667, 0.3333, 0.3744], ["Ga", 0.3333, 0.6667, 0.3744], ["Ga", 0.3333, 0.1667, 0.3744], ["Ga", 0.5, 0.5, 0.3744], ["Ga", 0.6667, 0.8333, 0.3744], ["Ga", 0.5, 0.0, 0.3744], ["Ga", 0.6667, 0.3333, 0.3744], ["Ga", 0.8333, 0.6667, 0.3744], ["Ga", 0.8333, 0.1667, 0.3744], ["N", 0.1667, 0.6667, 0.3608], ["N", 0.3333, 1.0, 0.3608], ["N", 0.1667, 0.1667, 0.3608], ["N", 0.3333, 0.5, 0.3608], ["N", 0.5, 0.8333, 0.3608], ["N", 0.5, 0.3333, 0.3608], ["N", 0.6667, 0.6667, 0.3608], ["N", 0.8333, 1.0, 0.3608], ["N", 0.6667, 0.1667, 0.3608], ["N", 0.8333, 0.5, 0.3608], ["N", 0.0, 0.8333, 0.3608], ["N", 1.0, 0.3333, 0.3608], ["H", 0.3333, 1.0, 0.3392], ["H", 0.1667, 0.1667, 0.3392], ["H", 0.3333, 0.5, 0.3392], ["H", 0.5, 0.8333, 0.3392], ["H", 0.6667, 0.6667, 0.3392], ["H", 0.6667, 0.1667, 0.3392], ["H", 0.8333, 0.5, 0.3392], ["H", 0.0, 0.8333, 0.3392], ["H", 1.0, 0.3333, 0.3392], ["Ga", 0.0028, 0.5039, 0.0008], ["Ga", 0.1689, 0.8377, 0.9998], ["Ga", 0.0006, 0.0043, 0.9978], ["Ga", 0.1683, 0.3356, 0.9946], ["Ga", 0.3325, 0.6689, 0.0008], ["Ga", 0.3372, 0.1648, 0.9992], ["Ga", 0.5021, 0.4969, 0.0009], ["Ga", 0.6614, 0.8219, 0.0025], ["Ga", 0.4977, 0.998, 0.0], ["Ga", 0.6767, 0.3345, 0.0009], ["Ga", 0.8374, 0.6682, 0.001], ["Ga", 0.8287, 0.1572, 0.0022], ["N", 0.168, 0.6723, 0.0149], ["N", 0.3362, 0.0026, 0.0148], ["N", 0.1716, 0.17, 0.0109], ["N", 0.3357, 0.4992, 0.0129], ["N", 0.502, 0.8342, 0.0141], ["N", 0.504, 0.3301, 0.0128], ["N", 0.6671, 0.6607, 0.0154], ["N", 0.829, 0.9916, 0.0137], ["N", 0.6668, 0.1638, 0.0138], ["N", 0.8357, 0.5021, 0.0146], ["N", 0.0016, 0.8389, 0.0128], ["N", 0.998, 0.3268, 0.0126], ["Ga", 0.1669, 0.6681, 0.0553], ["Ga", 0.3335, 0.0004, 0.0552], ["Ga", 0.1677, 0.1682, 0.0534], ["Ga", 0.3331, 0.4994, 0.0542], ["Ga", 0.4997, 0.8335, 0.0552], ["Ga", 0.5001, 0.3325, 0.0547], ["Ga", 0.6667, 0.6654, 0.0559], ["Ga", 0.8332, 0.9986, 0.0552], ["Ga", 0.6663, 0.166, 0.0553], ["Ga", 0.834, 0.5007, 0.0554], ["Ga", 0.0007, 0.8347, 0.0544], ["Ga", 0.0008, 0.3327, 0.0542], ["N", 0.0, 0.5, 0.0686], ["N", 0.1667, 0.8333, 0.0686], ["N", 0.0, 0.0, 0.0686], ["N", 0.1667, 0.3333, 0.0686], ["N", 0.3333, 0.6667, 0.0686], ["N", 0.3333, 0.1667, 0.0686], ["N", 0.5, 0.5, 0.0686], ["N", 0.6667, 0.8333, 0.0686], ["N", 0.5, 0.0, 0.0686], ["N", 0.6667, 0.3333, 0.0686], ["N", 0.8333, 0.6667, 0.0686], ["N", 0.8333, 0.1667, 0.0686], ["Ga", 0.0, 0.5, 0.1101], ["Ga", 0.1667, 0.8333, 0.1101], ["Ga", 0.0, 0.0, 0.1101], ["Ga", 0.1667, 0.3333, 0.1101], ["Ga", 0.3333, 0.6667, 0.1101], ["Ga", 0.3333, 0.1667, 0.1101], ["Ga", 0.5, 0.5, 0.1101], ["Ga", 0.6667, 0.8333, 0.1101], ["Ga", 0.5, 0.0, 0.1101], ["Ga", 0.6667, 0.3333, 0.1101], ["Ga", 0.8333, 0.6667, 0.1101], ["Ga", 0.8333, 0.1667, 0.1101], ["N", 0.1667, 0.6667, 0.1236], ["N", 0.3333, 1.0, 0.1236], ["N", 0.1667, 0.1667, 0.1236], ["N", 0.3333, 0.5, 0.1236], ["N", 0.5, 0.8333, 0.1236], ["N", 0.5, 0.3333, 0.1236], ["N", 0.6667, 0.6667, 0.1236], ["N", 0.8333, 1.0, 0.1236], ["N", 0.6667, 0.1667, 0.1236], ["N", 0.8333, 0.5, 0.1236], ["N", 0.0, 0.8333, 0.1236], ["N", 1.0, 0.3333, 0.1236], ["Ga", 0.1667, 0.6667, 0.1651], ["Ga", 0.3333, 1.0, 0.1651], ["Ga", 0.1667, 0.1667, 0.1651], ["Ga", 0.3333, 0.5, 0.1651], ["Ga", 0.5, 0.8333, 0.1651], ["Ga", 0.5, 0.3333, 0.1651], ["Ga", 0.6667, 0.6667, 0.1651], ["Ga", 0.8333, 1.0, 0.1651], ["Ga", 0.6667, 0.1667, 0.1651], ["Ga", 0.8333, 0.5, 0.1651], ["Ga", 0.0, 0.8333, 0.1651], ["Ga", 1.0, 0.3333, 0.1651], ["N", 0.0, 0.5, 0.1787], ["N", 0.1667, 0.8333, 0.1787], ["N", 0.0, 0.0, 0.1787], ["N", 0.1667, 0.3333, 0.1787], ["N", 0.3333, 0.6667, 0.1787], ["N", 0.3333, 0.1667, 0.1787], ["N", 0.5, 0.5, 0.1787], ["N", 0.6667, 0.8333, 0.1787], ["N", 0.5, 0.0, 0.1787], ["N", 0.6667, 0.3333, 0.1787], ["N", 0.8333, 0.6667, 0.1787], ["N", 0.8333, 0.1667, 0.1787], ["Ga", 0.0, 0.5, 0.2201], ["Ga", 0.1667, 0.8333, 0.2201], ["Ga", 0.0, 0.0, 0.2201], ["Ga", 0.1667, 0.3333, 0.2201], ["Ga", 0.3333, 0.6667, 0.2201], ["Ga", 0.3333, 0.1667, 0.2201], ["Ga", 0.5, 0.5, 0.2201], ["Ga", 0.6667, 0.8333, 0.2201], ["Ga", 0.5, 0.0, 0.2201], ["Ga", 0.6667, 0.3333, 0.2201], ["Ga", 0.8333, 0.6667, 0.2201], ["Ga", 0.8333, 0.1667, 0.2201], ["N", 0.1667, 0.6667, 0.2337], ["N", 0.3333, 1.0, 0.2337], ["N", 0.1667, 0.1667, 0.2337], ["N", 0.3333, 0.5, 0.2337], ["N", 0.5, 0.8333, 0.2337], ["N", 0.5, 0.3333, 0.2337], ["N", 0.6667, 0.6667, 0.2337], ["N", 0.8333, 1.0, 0.2337], ["N", 0.6667, 0.1667, 0.2337], ["N", 0.8333, 0.5, 0.2337], ["N", 0.0, 0.8333, 0.2337], ["N", 1.0, 0.3333, 0.2337], ["H", 0.3333, 1.0, 0.2553], ["H", 0.1667, 0.1667, 0.2553], ["H", 0.3333, 0.5, 0.2553], ["H", 0.5, 0.8333, 0.2553], ["H", 0.6667, 0.6667, 0.2553], ["H", 0.6667, 0.1667, 0.2553], ["H", 0.8333, 0.5, 0.2553], ["H", 0.0, 0.8333, 0.2553], ["H", 1.0, 0.3333, 0.2553], ["Si", 0.9595, 0.6607, 0.8613], ["Si", 0.7485, 0.9592, 0.6491], ["O", 0.1241, 0.2466, 0.9008], ["Si", 0.5943, 0.0195, 0.9365], ["Si", 0.8782, 0.6954, 0.7029], ["O", 0.2482, 0.4811, 0.8615], ["O", 0.4583, 0.6971, 0.8385], ["O", 0.5871, 0.3863, 0.9109], ["O", 0.6902, 0.8151, 0.7621], ["Si", 0.6634, 0.0337, 0.8305], ["N", 0.4714, 0.992, 0.9606], ["O", 0.2706, 0.8393, 0.7171], ["O", 0.9403, 0.2611, 0.9345], ["N", 0.7475, 0.819, 0.8669], ["O", 0.7053, 0.1807, 0.7645], ["Si", 0.367, 0.005, 0.7148], ["Si", 0.0681, 0.1278, 0.753], ["O", 0.7862, 0.3106, 0.6778], ["Si", 0.3338, 0.0049, 0.9476], ["Si", 0.1511, 0.6815, 0.7267], ["Si", 0.4299, 0.1422, 0.6565], ["O", 0.8046, 0.7746, 0.72], ["O", 0.5538, 0.4856, 0.961], ["O", 0.403, 0.5407, 0.7728], ["O", 0.6752, 0.6776, 0.9165], ["O", 0.3884, 0.1772, 0.9568], ["O", 0.653, 0.8212, 0.6276], ["N", 0.85, 0.8751, 0.811], ["O", 0.5782, 0.1187, 0.8245], ["Si", 0.775, 0.9268, 0.7868], ["Al", 0.9284, 0.9537, 0.6954], ["O", 0.676, 0.5904, 0.8012], ["N", 0.5415, 0.0657, 0.7065], ["Si", 0.6422, 0.2486, 0.6983], ["Si", 0.7911, 0.3346, 0.75], ["O", 0.3062, 0.7469, 0.8768], ["N", 0.8834, 0.1085, 0.6333], ["Si", 0.0335, 0.2114, 0.6533], ["Si", 0.7179, 0.4153, 0.8901], ["O", 0.8491, 0.4703, 0.7704], ["Si", 0.0347, 0.0823, 0.8917], ["O", 0.0637, 0.0933, 0.6688], ["O", 0.3197, 0.9674, 0.9136], ["O", 0.9306, 0.6983, 0.8295], ["Al", 0.5512, 0.3315, 0.9448], ["O", 0.8417, 0.7005, 0.6309], ["O", 0.9218, 0.7325, 0.7757], ["N", 0.7578, 0.9974, 0.7179], ["Si", 0.606, 0.9524, 0.6988], ["N", 0.181, 0.332, 0.633], ["O", 0.7424, 0.5918, 0.6809], ["Si", 0.4184, 0.8061, 0.8521], ["N", 0.1549, 0.5079, 0.9143], ["O", 0.1628, 0.3002, 0.7455], ["O", 0.8208, 0.073, 0.8403], ["O", 0.8216, 0.6861, 0.9628], ["Si", 0.3261, 0.1469, 0.772], ["O", 0.7243, 0.4024, 0.6338], ["O", 0.938, 0.3818, 0.6261], ["Al", 0.1562, 0.9983, 0.661], ["O", 0.3625, 0.0448, 0.8617], ["O", 0.0234, 0.56, 0.8621], ["N", 0.7914, 0.5855, 0.8765], ["Al", 0.8703, 0.3897, 0.9418], ["Si", 0.96, 0.6275, 0.7602], ["Si", 0.9874, 0.7398, 0.6504], ["N", 0.5701, 0.8777, 0.9189], ["O", 0.3971, 0.4638, 0.7204], ["O", 0.9784, 0.0683, 0.9629], ["Al", 0.6942, 0.9178, 0.8904], ["O", 0.6363, 0.9897, 0.6649], ["Al", 0.0732, 0.3863, 0.7149], ["N", 0.058, 0.3465, 0.6756], ["O", 0.6129, 0.1354, 0.9137], ["N", 0.0015, 0.8273, 0.6814], ["O", 0.125, 0.6693, 0.7613], ["O", 0.6531, 0.2879, 0.8675], ["O", 0.3473, 0.0774, 0.8008], ["N", 0.201, 0.5731, 0.7129], ["Al", 0.4952, 0.4815, 0.7954], ["N", 0.1916, 0.3923, 0.9569], ["O", 0.1522, 0.0398, 0.8999], ["Si", 0.116, 0.3462, 0.9242], ["Si", 0.6748, 0.6462, 0.9493], ["Si", 0.6859, 0.8231, 0.728], ["Al", 0.1714, 0.568, 0.8777], ["Si", 0.1931, 0.4714, 0.6545], ["O", 0.34, 0.5051, 0.6708], ["N", 0.5411, 0.514, 0.6379], ["O", 0.9068, 0.0756, 0.769], ["N", 0.5772, 0.9592, 0.8628], ["O", 0.8409, 0.4187, 0.9084], ["N", 0.3202, 0.1857, 0.6392], ["Si", 0.6863, 0.6575, 0.8813], ["Si", 0.8596, 0.9438, 0.8442], ["O", 0.4123, 0.4355, 0.8274], ["N", 0.8737, 0.0215, 0.9081], ["N", 0.9144, 0.3112, 0.7334], ["N", 0.0157, 0.5196, 0.9623], ["O", 0.0329, 0.0483, 0.7237], ["Si", 0.406, 0.0285, 0.8263], ["Si", 0.8834, 0.0913, 0.9403], ["O", 0.0897, 0.8142, 0.874], ["O", 0.2322, 0.6027, 0.6337], ["N", 0.5345, 0.2799, 0.6774], ["O", 0.6603, 0.9619, 0.7999], ["Al", 0.5574, 0.1161, 0.8782], ["Al", 0.8113, 0.1328, 0.7452], ["Si", 0.3467, 0.4081, 0.7521], ["O", 0.6079, 0.7385, 0.9645], ["O", 0.3464, 0.0798, 0.7419], ["Al", 0.4754, 0.7454, 0.9431], ["O", 0.1887, 0.9135, 0.964], ["N", 0.5329, 0.7752, 0.7092], ["O", 0.3621, 0.8662, 0.8259], ["Al", 0.3765, 0.5979, 0.7061], ["O", 0.7013, 0.3344, 0.9613], ["O", 0.4863, 0.0713, 0.6343], ["Al", 0.3578, 0.3727, 0.6493], ["Si", 0.863, 0.415, 0.6515], ["Si", 0.4031, 0.5351, 0.8505], ["O", 0.7394, 0.0653, 0.9575], ["Si", 0.1722, 0.5455, 0.9496], ["Al", 0.6975, 0.7048, 0.6504], ["O", 0.6868, 0.3455, 0.726], ["O", 0.156, 0.0876, 0.7737], ["O", 0.0133, 0.04, 0.8582], ["O", 0.3112, 0.0352, 0.6822], ["N", 0.3184, 0.6841, 0.9617], ["Al", 0.633, 0.4449, 0.6594], ["Si", 0.2207, 0.9538, 0.8863], ["N", 0.4135, 0.3203, 0.7701], ["N", 0.7903, 0.8676, 0.6699], ["Si", 0.8345, 0.711, 0.8053], ["N", 0.9691, 0.6428, 0.7232], ["O", 0.5206, 0.5605, 0.8748], ["O", 0.9654, 0.5832, 0.6574], ["N", 0.1281, 0.8654, 0.6334]]}, "definitions": "The barrier for holes is the channel's valence edge less the insulator's, and that for electrons is the insulator's conduction edge less the channel's. By our own rule, the glass's valence edge passes over one filled level for every 20 anions, which in oxides usually puts it 0.2 to 0.7 eV under the highest, and with nitrogen can put it further. Its conduction edge passes over up to as many empty levels that are spread over fewer than ten atoms.", "run_times": ["r²SCAN and HSE06 on the channel's crystal (4 atoms): 11 s on 16 vCPUs (Intel Xeon).", "melt, quench and vibrations of the glass with PET-MAD, 6 runs (123 atoms): 1,750 to 4,519 s each on 4 vCPUs (AMD EPYC, Intel Xeon).", "r²SCAN relaxation of the glass in the DFT code, 6 runs (123 atoms): 92 to 178 s each on 16 vCPUs (AMD EPYC, Intel Xeon).", "levels of the glass in the DFT code, once with HSE06 and twice with dielectric-dependent PBE0, 6 runs (123 atoms): 161 to 270 s each on 16 vCPUs (AMD EPYC, Intel Xeon).", "melt and quench of the insulator on the channel with PET-MAD, 10 runs (306 atoms): 695 to 3,487 s each on 16 vCPUs (AMD EPYC, Intel Xeon).", "r²SCAN relaxation of the stack in the DFT code, 10 runs (396 atoms): 318 to 1,191 s each on 16 vCPUs (AMD EPYC, Intel Xeon)."]}